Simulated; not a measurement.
{"formula": "Li3Mn4O8", "space_group": "C2/m", "property": "effective masses", "method": {"name": "r²SCAN+U without spin–orbit coupling or phonons, as the bare bands' conductivity masses, averaged over each edge's carriers at 300 K", "program": "The DFT code and BoltzTraP2 26.3.1"}, "notes": ["A carrier's mass is the harmonic mean over directions.", "The distance to the next band is the least at one k-point, among the states within 0.1 eV of the edge.", "The masses are averaged over magnetic domains.", "A density-of-states mass is that of one band with both spins which would hold as many carriers.", "The moments are held in their order, which a real crystal may have lost at 300 K. Another order, even of nearly the same energy, can halve or double a heavy mass.", "These masses can depend strongly on the U, and with the same U two codes differed by a quarter in one of our tests. Real carriers in such a crystal may hop as small polarons, which are left out.", "Coordinates of k are in the reciprocal axes of the conventional cell.", "The remaining notes are on the crystal's structure and ground state.", "In our tests on oxides, the gap in r²SCAN with a U missed measured ones by 0.5 eV on average, and was about as often too wide as too narrow.", "r²SCAN+U can choose the wrong magnetic order, or give one to a crystal that really has none."], "caution": "Some of these results are doubtful; see the notes after them.", "structure": {"cell": {"a": 10.43, "b": 5.653, "c": 5.833, "beta": 122.76}, "sites": [["Li", "2a", 0, 0, 0], ["Li", "4f", 0.25, 0.25, 0.5], ["Mn", "2c", 0, 0, 0.5], ["Mn", "2d", 0, 0.5, 0.5], ["Mn", "4e", 0.25, 0.25, 0], ["O", "4i", 0.2205, 0, 0.7414], ["O", "4i", 0.2438, 0, 0.2152], ["O", "8j", 0.0074, 0.2446, 0.2875]], "relaxed_in": "r²SCAN+U (U = 1.7 eV on Mn)", "starting_structure": "a calculated one from the Materials Project"}, "values": {"electron_mass_mₑ": 2.5, "electron_masses_by_direction_mₑ": {"along b": 1.2, "at 26° from the normal to the ab plane": 3.0, "at 6° from [10−1]": 13}, "electron_density_of_states_mass_mₑ": 4.2, "effective_density_of_conduction_states_at_300_K_per_cm3": 2.2e+20, "conduction_bottom_at": "zone-boundary point k = (0.5, 0.5, −0.5)", "distance_to_the_next_conduction_band_of_its_spin_eV": 0.47, "distance_to_the_conduction_bottom_of_the_other_spin_eV": 0.0, "hole_mass_mₑ": 3.5, "hole_masses_by_direction_mₑ": {"along b": 2.3, "at 16° from the normal to the bc plane": 3.1, "at 16° from c": 8.9}, "hole_density_of_states_mass_mₑ": 3.8, "effective_density_of_valence_states_at_300_K_per_cm3": 1.8e+20, "valence_top_at": "zone-boundary point k = (0.5, 0.5, −0.5)", "distance_to_the_next_valence_band_of_its_spin_eV": 0.06, "distance_to_the_valence_top_of_the_other_spin_eV": 0.16}, "ground_state": {"method": "r²SCAN+U", "program": "dft", "energy_above_hull_meV_per_atom": 36, "magnetic_order": "ferrimagnetic"}, "notes_on_the_results": {"notes": ["The gap of these bands, 1.40 eV, is well under HSE06's, 2.64, but HSE06 can overstate the gaps of such compounds, so either may be the nearer.", "The remaining notes are on the crystal's structure and ground state.", "In its magnetic order, a distortion strains the crystal by up to 0.4%, which is averaged out in the structure that is given."], "on_the_method": {"known_error": "We have no test on magnets or on bands as narrow as its holes', whose masses depend strongly on the functional and the U, and whose real carriers often hop as small polarons."}}, "run_times": {"this_property": ["r²SCAN+U single point with band energies, 6 runs (15 atoms, 294 k-points, spin-polarised): from 33 s (bands at 197 k-points) to 72 s (bands at 286 k-points) on 16 vCPUs (Intel Xeon), summing to 5.3 min.", "BoltzTraP2, band interpolation and Boltzmann transport (15 atoms, 6 bands, 709 irreducible k-points): 17 s on 4 vCPUs (Intel Xeon).", "Together these used 85 vCPU-minutes."]}}